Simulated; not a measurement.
{"formula": "Li2Mg2(SO4)3", "space_group": "Pbcn", "property": "point defect", "of": {"defect": "interstitial Mg"}, "method": {"name": "HSE06 supercell at one k-point, with the atoms held where r²SCAN left them after a search in PBEsol, and corrected for its size", "program": "VASP 6.6.1, with our DFT code for the band gap and the permittivities, and pydefect 0.10.1 for the correction"}, "notes": ["Charges from +2 to 0 were calculated, in a supercell of 76 atoms whose images lie 8.6 Å apart. There, at one mean-value k-point, away from Γ, VASP relaxed eight defect structures with PBEsol, and then, with r²SCAN, the best at each charge that the defect held. A relaxation stops, often at its first step in the second functional, once it is predicted to gain under 4 meV more in the first or 8 meV in the second, and that gain is counted. One that runs out of steps may have up to 50 meV left. The size correction (after Kumagai and Oba) uses a static permittivity of 5.2 to 5.5 by axis.", "Only its likeliest places were calculated, so a lower one may have been missed. Only the nearest neighbours are listed, so longer bonds may be left out.", "The remaining notes are on the crystal's structure and ground state.", "The gap in r²SCAN is typically 20 to 30% too narrow, by our tests."], "caution": "Some of these results are doubtful; see the notes after them.", "structure": {"cell": {"a": 12.143, "b": 8.56, "c": 8.707}, "sites": [["Li", "8d", 0.1808, 0.2146, 0.2233], ["Mg", "8d", 0.1106, 0.2542, 0.5417], ["S", "4c", 0, 0.4528, 0.25], ["S", "8d", 0.1484, 0.1049, 0.8953], ["O", "8d", 0.0353, 0.1483, 0.9305], ["O", "8d", 0.0629, 0.4535, 0.6412], ["O", "8d", 0.0786, 0.3491, 0.332], ["O", "8d", 0.16, 0.0672, 0.3925], ["O", "8d", 0.1819, 0.1671, 0.7432], ["O", "8d", 0.2226, 0.1697, 0.015]], "relaxed_in": "r²SCAN", "starting_structure": "a measured one from the Crystallography Open Database"}, "values": {"host_band_gap_eV": 7.77, "stable_charges": [2, 0], "further_charges_may_be_stable": true, "transition_levels": [{"charges": "+2/0", "above_valence_band_eV": 5.86, "below_conduction_band_eV": 1.9}]}, "ground_state": {"method": "r²SCAN", "program": "our DFT code", "energy_above_hull_meV_per_atom": 0, "magnetic_order": "none"}, "notes_on_the_results": {"notes": ["VASP then ran HSE06 on three of the defect's structures and on the perfect cell, with the atoms held. Those are the states that were stable in r²SCAN or might become so, and the hybrid hasn't tested any other charge. The valence-band top is the perfect cell's highest level, moved by r²SCAN's step from its k-point to the true top, and the gap of 7.8 eV is HSE06's by our DFT code.", "As the Fermi level rises through the gap, the defect's charge goes from +2 to 0. (+2/0) lies 5.86 eV above the valence-band top and 1.90 eV below the conduction-band bottom. It takes more than one electron at once (negative U), and there the charge +1 lies 0.24 eV higher. No negative state was found to be stable in the gap.", "Counting from the valence-band top, the study from r²SCAN's energies, in the same gap, has (+2/0) at 5.91 eV.", "At a charge of +2, it has 5 O at 1.99 to 2.30 Å, and one Li atom has moved 1.5 Å away from it. At a charge of 0, it has 3 O at 2.11 to 2.19 Å, and 2 O atoms have moved 1.3 to 1.4 Å off their sites.", "No run was made at a negative charge, since the search stops where PBEsol shows no level of the defect's own for more electrons, so such a state isn't ruled out.", "HSE06 often makes so wide a gap too narrow, by a few tenths of an eV or, in the widest, by over 2 eV, so levels may lie further from one edge or both than is given, and one just inside the true gap may be missed."], "on_the_method": {"known_error": "This sort of defect wasn't checked systematically, but donors' levels deeper than 0.1 eV were 0.3 eV from measured ones on average, and anion vacancies' 0.5 eV."}}, "run_times": {"this_property": ["Our DFT code, r²SCAN single point (76 atoms, 18 k-points): 9 s on 16 vCPUs (AMD EPYC).", "Our DFT code, HSE06 single point (76 atoms, 8 k-points): 5.8 min on 32 vCPUs (Intel Xeon).", "Our DFT code, r²SCAN single point with band energies (76 atoms, 24 k-points, bands at 4 k-points): 12 s on 16 vCPUs (AMD EPYC).", "Our DFT code, r²SCAN DFPT Γ-point phonons, permittivity and Born charges with their ground state (76 atoms, 18 k-points, further k-points of its own for the field's response): 9.7 min on 16 vCPUs (Intel Xeon).", "pydefect, finite-size charge corrections, 10 runs: 2 to 3 s each on 4 vCPUs (AMD EPYC), summing to 26 s.", "Its runs, timed or not, include those on the perfect crystal, and the semilocal search for the defect's structures."]}}